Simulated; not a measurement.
{"formula": "ZrTe2", "space_group": "P-3m1", "property": "Seebeck coefficient against doping and temperature", "of": {"carriers": "electrons"}, "method": {"name": "Boltzmann equation at a constant relaxation time, on r²SCAN's bands with spin–orbit coupling and without rVV10", "program": "The DFT code and BoltzTraP2 26.3.1", "known_error": "In our tests on six undoped semimetals at 300 K, it had the wrong sign in four, and missed the measured coefficients by 9 to 177 μV/K. Our only test on a doped crystal whose bands overlap by over 0.1 eV in r²SCAN was Cu₃SbSe₄, which is really a semiconductor, and there it missed measured coefficients by up to 340 μV/K."}, "notes": ["BoltzTraP2 interpolated the bands from 803 k-points that symmetry leaves distinct, and misses further points near the edges by about 1 meV.", "Each mass is that of one parabolic band with as many electrons and the same conductivity or Seebeck coefficient. Those are of the electrons alone, and count the undoped crystal's own among them.", "The values without an axis are for grains of all orientations side by side.", "While one sign of carrier conducts, the coefficient depends on how the relaxation time changes with energy, and not on its length. The second set of values has scattering in proportion to the density of states, which in doped crystals missed measurements by more, nearly always falling short, and sometimes had the wrong sign. Among undoped semimetals it had the measured sign in CoSi, NbP, NbAs and TaAs, but on r²SCAN's bands not in Fe₂VAl.", "Doping only moves the Fermi level in the static crystal's bands, which is crude at 10²¹ per cm³. Phonon drag and polarons are left out, and whether the crystal can be so doped or so heated isn't calculated."], "caution": "Some of these results are doubtful; see the notes after them.", "structure": {"cell": {"a": 3.991, "c": 6.723}, "sites": [["Zr", "1a", 0, 0, 0], ["Te", "2d", "1/3", "2/3", 0.2631]], "relaxed_in": "r²SCAN+rVV10", "starting_structure": "a calculated one from the Materials Project"}, "values": {"net_doping_per_cm3": [1e+18, 1e+19, 1e+20, 1e+21], "seebeck_coefficient_microvolt_per_K": {"300 K": [-16, -16, -18, -25], "600 K": [-29, -30, -32, -41], "900 K": [-35, -35, -38, -51]}, "seebeck_coefficient_with_scattering_by_density_of_states_microvolt_per_K": {"300 K": [11, 11, 11, 0], "600 K": [23, 23, 21, 2], "900 K": [29, 29, 27, 9]}, "seebeck_coefficient_by_axis_microvolt_per_K": {"a": {"300 K": [-20, -20, -21, -28], "600 K": [-36, -36, -39, -47], "900 K": [-44, -44, -47, -58]}, "c": {"300 K": [3, 3, 4, 7], "600 K": [10, 10, 10, 11], "900 K": [19, 19, 19, 14]}}, "conductivity_over_relaxation_time_1e18_per_ohm_m_s": {"300 K": [74, 74, 76, 100], "600 K": [77, 77, 79, 100], "900 K": [81, 81, 83, 100]}, "conductivity_over_relaxation_time_by_axis_1e18_per_ohm_m_s": {"a": {"300 K": [94, 95, 98, 140], "600 K": [98, 99, 100, 140], "900 K": [100, 100, 110, 140]}, "c": {"300 K": [33, 33, 33, 31], "600 K": [33, 33, 33, 31], "900 K": [34, 34, 34, 31]}}, "undoped_seebeck_coefficient_microvolt_per_K": {"300 K": -16, "600 K": -29, "900 K": -35}, "undoped_seebeck_coefficient_with_scattering_by_density_of_states_microvolt_per_K": {"300 K": 11, "600 K": 23, "900 K": 29}, "undoped_seebeck_coefficient_by_axis_microvolt_per_K": {"a": {"300 K": -20, "600 K": -36, "900 K": -44}, "c": {"300 K": 3, "600 K": 10, "900 K": 19}}, "undoped_conductivity_over_relaxation_time_1e18_per_ohm_m_s": {"300 K": 74, "600 K": 77, "900 K": 81}, "undoped_conductivity_over_relaxation_time_by_axis_1e18_per_ohm_m_s": {"a": {"300 K": 94, "600 K": 98, "900 K": 100}, "c": {"300 K": 33, "600 K": 33, "900 K": 34}}, "undoped_carriers_of_each_sign_per_cm3": {"300 K": 4.9e+20, "600 K": 5.4e+20, "900 K": 6.1e+20}, "fermi_level_above_the_conduction_band_bottom_eV": {"300 K": [0.18, 0.18, 0.19, 0.29], "600 K": [0.17, 0.17, 0.18, 0.28], "900 K": [0.15, 0.15, 0.16, 0.27]}, "conductivity_mass_in_electron_masses": {"300 K": [0.42, 0.42, 0.43, 0.5], "600 K": [0.45, 0.45, 0.46, 0.52], "900 K": [0.49, 0.49, 0.49, 0.54]}, "seebeck_mass_in_electron_masses": {"300 K": [1.3, 1.3, 1.4, 1.8], "600 K": [1.5, 1.5, 1.5, 1.7], "900 K": [1.5, 1.5, 1.5, 1.6]}, "highest_power_factor_over_relaxation_time_1e10_W_per_m_K2_s": {"300 K": 6.3, "600 K": 17, "900 K": 27}, "doping_at_that_power_factor_per_cm3": {"300 K": 1e+21, "600 K": 1e+21, "900 K": 1e+21}, "seebeck_coefficient_at_that_power_factor_microvolt_per_K": {"300 K": -25, "600 K": -41, "900 K": -51}, "overlap_of_these_bands_eV": 0.73}, "ground_state": {"method": "r²SCAN+rVV10", "program": "dft", "energy_above_hull_meV_per_atom": 0, "magnetic_order": "none"}, "notes_on_the_results": {"notes": ["The undoped crystal's own electrons and holes change the coefficient by 10 μV/K or more up to 10²¹ per cm³ at 300 K, up to 10²¹ at 600 K and up to 10²¹ at 900 K, and the second set's often at heavier doping and lower temperature too. Those values hang on the overlap, and on giving electrons and holes the same relaxation time. r²SCAN can close a real gap. HSE06 gives these bands no gap.", "The bands have an overlap of 0.73 eV, against an overlap of 0.40 eV without spin–orbit coupling. A narrow gap or an overlap can change much with the method, and these results with it.", "Within 0.3 eV of their bottom, the conduction bands have minima at L (3 valleys). Valleys with a barrier of under 15 meV between them count as one.", "If the real crystal has a gap, even HSE06 may leave it too narrow or closed, since the structure was relaxed without one, which can move the bonds that set it.", "The undoped values hang on the overlap, and the coefficient above all on the assumption that electrons and holes have the same relaxation time. At 300, 600 and 900 K the two sets disagree even in its sign, so the bands alone don't settle it.", "The highest power factor is sought among the dopings of 10¹⁷ to 10²¹ per cm³ that give the coefficient the carriers' own sign, and leave the Fermi level within 0.5 eV of the overlap. At 300, 600 and 900 K it is still rising at one of those limits. At 300, 600 and 900 K its coefficient is under 100 μV/K in size, so the carriers' own conduction of heat would leave a poor thermoelectric.", "The remaining notes are on the crystal's structure and ground state.", "Spin–orbit coupling takes the ground state's density of states at the Fermi level from 0.20 to 0.26 per eV per atom."]}, "run_times": {"this_property": ["r²SCAN single point, 2 runs (3 atoms): 2 s (144 k-points) and 10 s (2,890 k-points) on 4 vCPUs (AMD EPYC).", "r²SCAN single point with band energies, 2 runs (3 atoms, 576 k-points): 5 s (bands at 21 k-points) and 7 s (bands at 320 k-points) on 4 vCPUs.", "r²SCAN single point with band energies (3 atoms, 576 k-points, bands at 943 k-points): 8 s on 16 vCPUs (AMD EPYC).", "r²SCAN+SOC single point with band energies, 4 runs (3 atoms, 648 k-points): from 14 s (bands at 54 k-points) to 37 s (bands at 284 k-points) on 16 vCPUs, summing to 1.9 min.", "BoltzTraP2, band interpolation and Boltzmann transport (3 atoms, 6 bands, 803 irreducible k-points): 38 s on 4 vCPUs (AMD EPYC).", "BoltzTraP2, band interpolation and search for valleys (3 atoms, 6 bands, 803 irreducible k-points): 34 s on 4 vCPUs (AMD EPYC).", "Together these used 39 vCPU-minutes."]}}